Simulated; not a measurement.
{"formula": "K2Co3V2O8(OH)2", "space_group": "C2/m", "property": "altermagnetism and spin splitting", "method": {"name": "r²SCAN+U (U = 2.3 eV on Co and 1 eV on V)", "program": "dft", "known_error": "Its classing of a given order agreed with a second analysis for all 137 antiferromagnets in our tests, so it is as sure as the calculated order and structure."}, "notes": ["The remaining notes are on the crystal's structure and ground state.", "In our tests on oxides, the gap in r²SCAN with a U missed measured ones by 0.5 eV on average, and was about as often too wide as too narrow.", "r²SCAN+U can choose the wrong magnetic order, or give one to a crystal that really has none."], "values": {"is_altermagnet": false, "largest_spin_moment_within_a_sphere_μB": 2.59}, "structure": {"cell": {"a": 15.1, "b": 5.97, "c": 5.25, "beta": 104.72}, "sites": [["K", "4i", 0.2352, 0, 0.2949], ["Co", "2a", 0, 0, 0], ["Co", "4h", 0, 0.261, 0.5], ["V", "4i", 0.3818, 0, 0.9112], ["O", "4i", 0.0704, 0, 0.7158], ["O", "4i", 0.2665, 0, 0.8213], ["O", "4i", 0.4174, 0, 0.2534], ["O", "8j", 0.0823, 0.2613, 0.2222], ["H", "4i", 0.1369, 0, 0.7523]], "relaxed_in": "r²SCAN+U (U = 2.3 eV on Co and 1 eV on V)", "starting_structure": "a calculated one from the Open Quantum Materials Database"}, "ground_state": {"method": "r²SCAN+U", "program": "dft", "energy_above_hull_meV_per_atom": 0, "magnetic_order": "antiferromagnetic"}, "notes_on_the_results": {"notes": ["In the calculated order, spins are opposed in all of the Co2–Co2 pairs at 2.85 Å and in all of the Co1–Co2 pairs at 3.05 Å. An element's sites are numbered as they come in the structure. The real crystal's pattern can be another.", "It isn't an altermagnet, since a translation takes one spin's atoms to the other's, which makes the two spins' bands the same at every k-point. None of the orders that were searched is one."]}}